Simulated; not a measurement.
{"formula": "Sr2Au4Sn3Bi", "space_group": "P-4m2", "property": "orbital make-up of the electronic states", "method": {"name": "r²SCAN, with Löwdin's projections of the states", "program": "our DFT code", "known_error": "In our tests on 61 crystals, our DFT code and VASP agreed within 0.05 eV on a centre and 1 point on a share nine times in ten, but another choice of orbitals often changes a share by 10 to 60% of itself, and typically moves a centre by 0.1 eV, or by 0.3 for an early metal's d and 0.7 for a metal's p."}, "notes": ["Our DFT code projects the states on free atoms' orbitals, made orthogonal by Löwdin's method, and our own script averages over energy, so counts and shares are approximate.", "A shell's centre is the mean energy of the middle 80% of its filled states, over all its element's atoms, and its marks are the means around their 10% and 90% points. Its count includes its share of the bonds, so a formally empty shell has one too.", "Energies are from the Fermi level, and states are counted down to −12 eV, or −17 for Sn 5s, Sn 5p, Bi 6s and Bi 6p. A shell may have gaps between its marks, so its centre is a mean and needn't be a level. Weight in a distant band can pull a mark far out, and the centre too.", "Densities of states are of both spins, and are converged to about 5%, except beside narrow peaks and in dips. Those at the Fermi level are averaged over about 0.1 eV, so beside a steep edge they take in its tail.", "The rest of the states lies in shells that aren't named, such as most elements' outer s, or in no orbital, as between the atoms. Most metals' empty p shells aren't projected on, so their neighbours' counts and shares take in part of that weight.", "The empty d shell of Sr is projected on for the shares, and not for the counts.", "The d shell of Sr is wide enough to take in part of the neighbours' states, so its weight at the Fermi level can be too high.", "These states are calculated without spin–orbit coupling, which would split Au 5d, Bi 6p and Sn 5p."], "values": {"filled_shells": {"Au 5d": {"electrons_per_atom": 9.7, "centre_eV": -4.88, "lower_mark_eV": -5.8, "upper_mark_eV": -3.6}, "Sn 5s": {"electrons_per_atom": 1.7, "centre_eV": -7.41, "lower_mark_eV": -9.3, "upper_mark_eV": -2.1}, "Sn 5p": {"electrons_per_atom": 3.2, "centre_eV": -2.93, "lower_mark_eV": -6.0, "upper_mark_eV": -0.5}, "Bi 6s": {"electrons_per_atom": 1.9, "centre_eV": -11.09, "lower_mark_eV": -12.3, "upper_mark_eV": -3.9}, "Bi 6p": {"electrons_per_atom": 3.5, "centre_eV": -3.3, "lower_mark_eV": -6.9, "upper_mark_eV": -0.7}}, "states_at_the_fermi_level_per_eV_per_atom": 0.38, "mean_states_per_eV_per_atom_in_ranges_from_the_fermi_level": {"−1.5 to 0 eV": 0.45, "−0.3 to 0 eV": 0.38, "0 to 0.3 eV": 0.34, "0 to 1.5 eV": 0.29}, "shares_at_the_fermi_level_percent": {"Sn 5p": 40, "Sr 4d": 18, "Bi 6p": 13, "Au 5d": 11, "Sn 5s": 5, "Bi 6s": 1, "the rest": 13}, "states_at_the_fermi_level_per_eV_per_atom_of_its_element": {"Sr 4d": 0.34, "Au 5d": 0.1, "Sn 5s": 0.068, "Sn 5p": 0.51, "Bi 6s": 0.037, "Bi 6p": 0.49}}, "structure": {"cell": {"a": 4.764, "c": 11.439}, "sites": [["Sr", "2g", 0, 0.5, 0.2344], ["Au", "1a", 0, 0, 0], ["Au", "1b", 0.5, 0.5, 0], ["Au", "2g", 0, 0.5, 0.6451], ["Sn", "1c", 0.5, 0.5, 0.5], ["Sn", "2g", 0, 0.5, 0.8768], ["Bi", "1d", 0, 0, 0.5]], "relaxed_in": "r²SCAN", "starting_structure": "a calculated one from the Alexandria database"}, "ground_state": {"method": "r²SCAN", "program": "our DFT code", "energy_above_hull_meV_per_atom": 14, "magnetic_order": "none"}, "notes_on_the_results": {"notes": ["Within 1.5 eV of the Fermi level the density of states, per eV and atom and averaged over about 0.1 eV, is highest (0.51) at −0.85 eV. Within 1.5 eV of the Fermi level it is lowest (0.20) at the upper end of that range."]}, "run_times": {"this_property": ["Our DFT code, r²SCAN single point with density of states, 2 runs (10 atoms, 192 k-points, 1,176-point k-mesh for the density of states): 46 to 48 s each on 16 vCPUs (AMD EPYC).", "Of these, the runs added for the analysis of the shells (methods run: r²SCAN) used 13 vCPU-minutes.", "Of these, the runs added for the analysis of the Fermi level (methods run: r²SCAN) used 12 vCPU-minutes.", "A calculation may also rest on runs that weren't added for it."]}}